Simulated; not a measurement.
{"formula": "Hf4RhIr2", "space_group": "R-3m", "property": "optical response and colour of a metal", "method": {"name": "r²SCAN", "program": "dft", "known_error": "In our tests on 21 metals, its reflectance near 633 nm missed the measured one by 4 percentage points in the median, but by 19 to 28 in copper, TiN and AuAl₂, and in an earlier test by 38 in VN."}, "notes": ["The spectrum is that of independent particles, without local fields or spin–orbit coupling. The free electrons' damping isn't calculated, but taken as 0.1 eV. The transitions between bands are smeared by 0.1 eV, and their lifetimes, which would smooth peaks and dips, are left out.", "A reflectance is a flat surface's at normal incidence, and the colour is that of its mirror reflection in daylight. They and ε are means over polarisations. The film is free-standing and has that mean ε, and the sunlight is AM1.5G. The sphere is far smaller than the wavelength, and a value for a range is a mean over photon energy. The dip is the lowest clear local minimum from 390 to 750 nm, and its place is only rough.", "The lowest plasmon is taken as the first energy at which ε₁ rises through zero with an ε₂ under 2, or under 5 if that zero is sharp. The strongest peak of energy loss can lie far higher. Over 8 eV ε₁ often grazes zero, so the plasmon can be many eV wide, and another zero could have counted. Its energy hasn't been tested against measurement."], "values": {"unscreened_plasma_energy_of_free_electrons_eV": 4.33, "least_unscreened_plasma_energy_over_polarisations_eV": 4.26, "polarisation_of_plasmon_and_onset": "none, as they are those of the mean ε", "lowest_plasmon_eV": 13.17, "interband_onset_eV": null, "reflectance_percent": {"450 nm": 36, "550 nm": 46, "633 nm": 51, "650 nm": 53}, "permittivity_at_633_nm": {"ε1": -0.25, "ε2": 17}, "dip_in_reflectance": {"wavelength_nm": 440, "reflectance_percent": 36}, "interband_ε2": {"0.5 eV": 33, "0.75 eV": 29, "1 eV": 21, "1.25 eV": 18, "1.5 eV": 20, "2 eV": 16, "3 eV": 10, "5 eV": 14}, "plasmonic_quality_−ε1/ε2_at_633_nm": 0.01, "colour_CIELAB": {"L*": 74, "a*": 0, "b*": 10, "C*": 10}, "sunlight_absorbed_by_an_opaque_piece_percent": 48, "daylight_through_a_10_nm_film_percent": 32, "width_of_hyperbolic_range_eV": 0.0, "absorption_of_a_small_sphere_in_water_um2_per_um3": {"400 to 700 nm": 16, "700 to 1350 nm": 6.5}, "mean_interband_ε2_from_800_to_2500_nm": 23}, "structure": {"cell": {"a": 4.563, "c": 22.259}, "sites": [["Hf", "6c", 0, 0, 0.1276], ["Hf", "6c", 0, 0, 0.378], ["Rh", "3a", 0, 0, 0], ["Ir", "6c", 0, 0, 0.2507]], "relaxed_in": "r²SCAN", "starting_structure": "a calculated one from the Alexandria database"}, "ground_state": {"method": "r²SCAN", "program": "dft", "energy_above_hull_meV_per_atom": 52, "magnetic_order": "none"}, "notes_on_the_results": {"notes": ["The free electrons' plasma energy is 4.33 eV (4.3 across c and 4.5 along c). The mean ε₁ first rises through zero at 1.23 eV, but with an ε₂ of 19 that is too damped to count as a plasmon. The lowest zero that is sharp, or has little loss, is the plasmon at 13.17 eV.", "Up to 8 eV, the mean ε₂ of the transitions between bands has a local peak of 15 at 5.2 eV. It is already over 1 at 0.3 eV, the lowest energy that is looked at, so no onset is given. A clear window, in which it stays under 1 just above the plasmon, is looked for only where the plasmon lies under 5 eV.", "At 633 nm, by axis, ε is 2.1 + 16i across c and −5.0 + 17i along c. Depending on the polarisation, it reflects 48% across c and 58% along c, a contrast of 9 points by the unrounded values.", "The absorption of a small sphere of it in water has no strong, clear peak between 0.5 and 5 eV. The sphere's plasmon needs ε₁ near −3.5 and a small ε₂.", "From 1.65 eV to 2.35 eV, ε₁ is negative for one polarisation and positive for another, and that is the widest of several such stretches. But to count as hyperbolic it has to be larger in size than ε₂ in both, and no such range is 0.05 eV wide. Within that stretch it comes nearest at 2.12 eV, where ε is 3.1 + 15i across c and −2.8 + 13i along c."]}, "run_times": {"this_property": ["r²SCAN single point with independent-particle optics (7 atoms, 500 k-points, 154 bands, k·p interpolation between the k-points): 1.8 min on 4 vCPUs (AMD EPYC)."]}}